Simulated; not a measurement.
{"formula": "MgPd6Ga", "space_group": "Cmmm", "property": "electric field gradients and quadrupole couplings", "method": {"name": "r²SCAN", "program": "our DFT code", "known_error": "In our tests on 74 crystals, 83 quadrupole couplings of various elements lay typically 10% from the measured ones, and within 25% four times in five, though small ones can be far off."}, "notes": ["The gradients are for atoms at rest. Vzz is the tensor's principal value of largest size. A coupling is the size of eQVzz/h, for the isotope's tabulated quadrupole moment Q (Stone, IAEA, INDC(NDS)-0833, 2021). A site's number counts its element's sites in the structure's order."], "caution": "Some of these results are doubtful; see the notes after them.", "structure": {"cell": {"a": 7.229, "b": 8.106, "c": 4.086}, "sites": [["Mg", "2a", 0, 0, 0], ["Pd", "4e", 0.25, 0.25, 0], ["Pd", "4h", 0.2927, 0, 0.5], ["Pd", "4j", 0, 0.218, 0.5], ["Ga", "2b", 0.5, 0, 0]], "relaxed_in": "r²SCAN", "starting_structure": "a calculated one from the Alexandria database"}, "values": {"sites": {"Mg": {"Vzz_1e21_V_per_m2": 0.87, "asymmetry": 0.08, "isotope": "25Mg", "quadrupole_coupling_size_MHz": 4.17, "highest_NQR_line_MHz": 1.25}, "Pd1": {"Vzz_1e21_V_per_m2": -4.98, "asymmetry": 0.52, "isotope": "105Pd", "quadrupole_coupling_size_MHz": 79.4, "highest_NQR_line_MHz": 22.7}, "Pd2": {"Vzz_1e21_V_per_m2": -3.67, "asymmetry": 0.65, "isotope": "105Pd", "quadrupole_coupling_size_MHz": 58.6, "highest_NQR_line_MHz": 16.4}, "Pd3": {"Vzz_1e21_V_per_m2": 2.61, "asymmetry": 0.62, "isotope": "105Pd", "quadrupole_coupling_size_MHz": 41.6, "highest_NQR_line_MHz": 11.7}, "Ga": {"Vzz_1e21_V_per_m2": 5.08, "asymmetry": 0.19, "Vzz_axis": "along b", "isotope": "69Ga", "quadrupole_coupling_size_MHz": 21.0, "highest_NQR_line_MHz": 10.6}}}, "ground_state": {"method": "r²SCAN", "program": "our DFT code", "energy_above_hull_meV_per_atom": 29, "magnetic_order": "none"}, "notes_on_the_results": {"notes": ["By Löwdin's projections, Ga's p orbital along the axis of Vzz holds 0.70 electrons, and the two across it 0.75 each on average. These counts move charge from anions to cations, so they compare only between sites with like neighbours, and to about 0.03 electron. In our tests an imbalance of under 0.2 electron followed the gradient poorly.", "The gradient at Pd1, Pd2 and Pd3 is what is left of large parts that cancel. In our repeats of gradients over 0.3 × 10²¹ V/m² that passed our other checks, our DFT code's and VASP's sizes differed by over a quarter at 3 of 36 sites of Pd and 12 of 55 of Pt.", "At Mg, Pd1, Pd2 and Pd3, a coarser mesh of k-points may change the gradient by up to a quarter, or by 0.04 × 10²¹ V/m² where it is small."]}, "run_times": {"this_property": ["Our DFT code, r²SCAN single point with electric field gradients, 2 runs (8 atoms): 12 s (1,584 k-points) and 23 s (3,400 k-points) on 16 vCPUs (AMD EPYC).", "Our DFT code, r²SCAN single point (8 atoms, 800 k-points): 35 s on 4 vCPUs (AMD EPYC).", "Together these used 12 vCPU-minutes."]}}